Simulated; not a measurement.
{"formula": "MgHf3Ru2", "space_group": "P4/mmm", "property": "electric field gradients and quadrupole couplings", "method": {"name": "r²SCAN", "program": "dft", "known_error": "In our tests on 74 crystals, 83 quadrupole couplings of various elements lay typically 10% from the measured ones, and within 25% four times in five, though small ones can be far off."}, "notes": ["The gradients are for atoms at rest. Vzz is the tensor's principal value of largest size. A coupling is the size of eQVzz/h, for the isotope's tabulated quadrupole moment Q (Stone, IAEA, INDC(NDS)-0833, 2021). A site's number counts its element's sites in the structure's order.", "Spin–orbit coupling is left out, which can move the gradients at and beside Hf. In our tests it moved some heavy elements' by next to nothing, and Bi's in Bi₂Se₃ by over half."], "caution": "Some of these results are doubtful; see the notes after them.", "structure": {"cell": {"a": 3.261, "c": 10.223}, "sites": [["Mg", "1a", 0, 0, 0], ["Hf", "1d", 0.5, 0.5, 0.5], ["Hf", "2h", 0.5, 0.5, 0.1875], ["Ru", "2g", 0, 0, 0.3406]], "relaxed_in": "r²SCAN", "starting_structure": "a calculated one from the Alexandria database"}, "values": {"sites": {"Mg": {"Vzz_1e21_V_per_m2": 1.72, "asymmetry": 0.0, "Vzz_axis": "along c", "isotope": "25Mg", "quadrupole_coupling_size_MHz": 8.26, "highest_NQR_line_MHz": 2.48}, "Hf1": {"Vzz_1e21_V_per_m2": -1.57, "asymmetry": 0.0, "isotope": "177Hf", "quadrupole_coupling_size_MHz": 128, "highest_NQR_line_MHz": 27.5}, "Hf2": {"Vzz_1e21_V_per_m2": 4.03, "asymmetry": 0.0, "isotope": "177Hf", "quadrupole_coupling_size_MHz": 329, "highest_NQR_line_MHz": 70.4}, "Ru": {"Vzz_1e21_V_per_m2": -2.78, "asymmetry": 0.0, "isotope": "101Ru", "quadrupole_coupling_size_MHz": 30.9, "highest_NQR_line_MHz": 9.26}}}, "ground_state": {"method": "r²SCAN", "program": "dft", "energy_above_hull_meV_per_atom": 98, "magnetic_order": "none"}, "notes_on_the_results": {"notes": ["At Hf1, Hf2 and Ru, a coarser mesh of k-points may change the gradient by up to a quarter, or by 0.04 × 10²¹ V/m² where it is small."]}, "run_times": {"this_property": ["r²SCAN single point with electric field gradients (6 atoms, 3,610 k-points): 18 s on 16 vCPUs (Intel Xeon).", "r²SCAN single point with electric field gradients (6 atoms, 1,800 k-points): 29 s on 4 vCPUs (Intel Xeon).", "Together these used 6.7 vCPU-minutes."]}}